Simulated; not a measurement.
{"formula": "K2Li2ThS4", "space_group": "C2/m", "property": "relaxed structure and formation energy", "method": {"name": "r²SCAN", "program": "our DFT code", "known_error": "On compounds other than oxides and halides in our tests, it missed measured formation enthalpies by 0.06 eV per atom and volumes by 1.6% on average. Its competing phases and elements may have used any of our builds. Put on one zero, their energies agreed within 0.13 meV per atom in nine of ten, but about one magnetic run in fifty ended in another state."}, "notes": ["A learned potential took the relaxation's first steps, and DFT finished it. No distortion of lower symmetry was looked for, except any that an order of spins or orbitals brings, so the crystal may be unstable against one.", "The values with spin–orbit coupling rest on a further run, with no atom moved. All the others leave it out. In our tests on ThN and ThTe, the coupling raised the formation energy by 0.01 eV per atom in our DFT code, but by 0.06 and 0.03 in VASP.", "The hull is built from a list of measured and predicted phases of these elements, in the same method. Most of those were relaxed by a learned potential and then loosely by DFT, which in a few left the potential's cell as it was.", "In our tests the cohesive energies of Th to Cm missed by up to 1 eV per atom.", "A label such as S1 counts that element's sites, in the structure's order.", "The formation energy is relative to bcc K, bcc Li, fcc Th and orthorhombic S₈.", "Our list of phases has no other structure of this formula, so none was compared.", "Thorium has no stable isotope, so this crystal is radioactive.", "The gap in r²SCAN is typically 20 to 30% too narrow, by our tests."], "structure": {"cell": {"a": 14.983, "b": 4.152, "c": 7.537, "beta": 110.73}, "sites": [["K", "4i", 0.1395, 0, 0.5646], ["Li", "4i", 0.3158, 0, 0.0108], ["Th", "2a", 0, 0, 0], ["S", "4i", 0.1981, 0, 0.1693], ["S", "4i", 0.4814, 0, 0.2351]], "relaxed_in": "r²SCAN", "before_relaxation": {"source": "a calculated one from the Alexandria database", "space_group": "C2/m", "cell": {"a": 15.05, "b": 4.172, "c": 7.575, "beta": 110.55}, "sites": [["K", "4i", 0.1402, 0, 0.5658], ["Li", "4i", 0.3166, 0, 0.0112], ["Th", "2a", 0, 0, 0], ["S", "4i", 0.1973, 0, 0.1676], ["S", "4i", 0.482, 0, 0.2333]]}}, "values": {"formation_energy_eV_per_atom": -1.81, "energy_above_hull_meV_per_atom": 20, "cohesive_energy_eV_per_atom": 4.32, "band_gap_eV": 3.05, "gap_is_direct": true, "least_direct_gap_eV": 3.05, "density_g_per_cm3": 3.43, "volume_Å3_per_atom": 24.36, "magnetic_order": "none", "formation_energy_with_spin_orbit_eV_per_atom": -1.81, "band_gap_with_spin_orbit_eV": 3.05, "least_direct_gap_with_spin_orbit_eV": 3.05, "dimensions_of_bonding": 3, "is_polar": false, "nearest_neighbours_Å": {"Li–S": 2.45, "Th–S": 2.79, "K–S": 3.29}, "neighbours": {"K": "7 S at 3.29 to 3.45 Å and 1 Li at 3.46 Å", "Li": "4 S (2 at 2.45 and 2 at 2.46 Å) [LiS₄ tetrahedron, angles 104 to 116°]", "Th": "6 S (2 at 2.79 and 4 at 2.81 Å) [ThS₆ octahedron, angles 85 to 95°]", "S1": "3 Li (2 at 2.45 and 1 at 2.46 Å), 1 Th at 2.79 Å and 3 K (2 at 3.29 and 1 at 3.39 Å)", "S2": "1 Li at 2.46 Å, 2 Th at 2.81 Å and 4 K (2 at 3.44 and 2 at 3.45 Å)"}, "shortest_distances_of_other_pairs_Å": {"Li–Li": 2.83, "Li–Th": 3.48, "K–K": 3.94}, "lowest_mixture_of_other_formulas": [{"formula": "K2ThS3", "space_group": "C2/m", "share_of_atoms": 0.667, "formation_energy_eV_per_atom": -1.989, "structure_is_from": "Alexandria"}, {"formula": "Li2S", "space_group": "Fm-3m", "share_of_atoms": 0.333, "formation_energy_eV_per_atom": -1.511, "structure_is_from": "the Materials Project"}], "energy_above_that_mixture_meV_per_atom": 20}, "notes_on_the_results": {"notes": ["Through its 4 S, Li shares edges with 2 Li and 2 Th, and corners with 2 Li (Li–S–Li 116°) and 1 Th. Through its 6 S, Th shares edges with 4 Li and 2 Th, and corners with 2 Li. That count leaves out K.", "No moments survive from a start with parallel spins.", "The band gap is direct, at the zone-boundary point k = (1, 0, 0). Here k is in the reciprocal axes of the conventional cell."]}, "run_times": {"relaxation_and_ground_state": ["The learned potential PET-MAD, first guess at the structure, which DFT may not use (9 atoms): 17 s on 4 vCPUs (AMD EPYC).", "Our DFT code, r²SCAN single point, 3 runs (9 atoms): from 5 s (36 k-points) to 10 s (200 k-points) on 4 vCPUs (AMD EPYC), summing to 22 s.", "Our DFT code, r²SCAN relaxation (9 atoms, 48 k-points, 5 steps): 10 s on 4 vCPUs (AMD EPYC).", "Our DFT code, r²SCAN single point with band energies (9 atoms, 48 k-points, bands at 108 k-points): 8 s on 16 vCPUs (Intel Xeon).", "Our DFT code, r²SCAN single point with band energies (9 atoms, 48 k-points, bands at 31 k-points): 8 s on 4 vCPUs (AMD EPYC).", "Our DFT code, r²SCAN+SOC single point with band energies (9 atoms, 36 k-points, bands at 10 k-points): 13 s on 16 vCPUs (AMD EPYC).", "Together these used 9.4 vCPU-minutes."]}}